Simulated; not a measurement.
{"series": "H₂O splitting across the bonds of porous organosilicate glass (SiCOH) with two methyl groups to three Si", "what_changes": "the bond", "about": "These values are gathered from the members' own records, and the series may have further members that aren't given here. A pair of members is compared in the methods that have both. The methods disagree on it if two put it in opposite orders, each by more than any stated margin, and it's otherwise too close to tell if one is within that margin. Signs are counted likewise. A percentage is null where the mean size is within the margin. Agreement between methods doesn't show that they're right.", "quantities": [{"quantity": "the lowest top over the free gas, in eV", "methods_and_checks": ["Plane-wave PAW DFT in VASP 6.6.1, at Γ, in periodic amorphous cells with no surface, which a learned potential quenched or annealed and DFT relaxed. The learned potential PET-MAD searched the bonds, and r²SCAN+rVV10 repeated a few. The other methods are single points at its structures. A molecule H–Y splits across a bond M–X, to give M–Y and X–H. It reacts, with no second one to help it, and energies have no zero-point term. A top is a path's highest saddle, and its barrier counts from the lowest minimum found before it, inside the film. A lowest value is among the few bonds that DFT repeated, and a typical one is a mean over about three near the potential's median. Energies over the free gas include the strain of making room in a cell of fixed volume, which a surface would spare, and which can outweigh the bonds' own energies in a dense film or for a large molecule. At a metal, Y usually ends among several cations, of which M is only one and needn't be the nearest, so a film's different bonds can give much the same products. In a silicate X may have no second Si, so that the reaction there cuts no bridge between two Si. These reactions missed our thin check against measurements: the lowest energies of reaction were about 1.1 eV (530%) too low, the measured ones lay between our lowest and typical ones, and one of three orders was wrong. In small molecules all four functionals put such tops about 0.2 eV (15%) under CCSD(T)'s, so their agreement doesn't bound the error. A typical value is also unsure by about 0.2 eV (11 to 27%), from the choice of bonds. In films with a metal, a harder search moved values by up to 0.4 eV (about half their size), and a large molecule's typical ones by far more."], "members": [{"member": "Si–CH₃", "note": "With the gas taken from the path's start, the film relaxes to a form 0.13 eV over its first, so energies over the bare film may be too high by as much, and the barrier off by as much.", "r²SCAN+rVV10": 1.57, "r²SCAN": 1.7, "rev-vdW-DF2": 1.56, "PBE0-D3(BJ)": 1.71}, {"member": "Si–O", "r²SCAN+rVV10": 0.94, "r²SCAN": 1.11, "rev-vdW-DF2": 0.94, "PBE0-D3(BJ)": 1.05}], "agreement": {"margin": 0.1, "all methods": {"on_each_member's_sign": {"agree": 2, "disagree": 0}, "on_each_pair's_order": {"agree": 1, "disagree": 0}}, "r²SCAN against r²SCAN+rVV10": {"on_each_member's_sign": {"agree": 2, "disagree": 0}, "on_each_pair's_order": {"agree": 1, "disagree": 0}, "mean_difference": 0.15, "mean_absolute_difference_as_percent_of_the_mean_size": 12.0, "mean_absolute_difference_in_changes_between_members_as_percent_of_their_mean_size": 6.3}, "rev-vdW-DF2 against r²SCAN+rVV10": {"on_each_member's_sign": {"agree": 2, "disagree": 0}, "on_each_pair's_order": {"agree": 1, "disagree": 0}, "mean_difference": -0.005, "mean_absolute_difference_as_percent_of_the_mean_size": 0.4, "mean_absolute_difference_in_changes_between_members_as_percent_of_their_mean_size": 1.6}, "PBE0-D3(BJ) against r²SCAN+rVV10": {"on_each_member's_sign": {"agree": 2, "disagree": 0}, "on_each_pair's_order": {"agree": 1, "disagree": 0}, "mean_difference": 0.125, "mean_absolute_difference_as_percent_of_the_mean_size": 10.0, "mean_absolute_difference_in_changes_between_members_as_percent_of_their_mean_size": 4.8}}}, {"quantity": "the barrier at the bond with the lowest top, in eV", "methods_and_checks": ["Plane-wave PAW DFT in VASP 6.6.1, at Γ, in periodic amorphous cells with no surface, which a learned potential quenched or annealed and DFT relaxed. The learned potential PET-MAD searched the bonds, and r²SCAN+rVV10 repeated a few. The other methods are single points at its structures. A molecule H–Y splits across a bond M–X, to give M–Y and X–H. It reacts, with no second one to help it, and energies have no zero-point term. A top is a path's highest saddle, and its barrier counts from the lowest minimum found before it, inside the film. A lowest value is among the few bonds that DFT repeated, and a typical one is a mean over about three near the potential's median. Energies over the free gas include the strain of making room in a cell of fixed volume, which a surface would spare, and which can outweigh the bonds' own energies in a dense film or for a large molecule. At a metal, Y usually ends among several cations, of which M is only one and needn't be the nearest, so a film's different bonds can give much the same products. In a silicate X may have no second Si, so that the reaction there cuts no bridge between two Si. These reactions missed our thin check against measurements: the lowest energies of reaction were about 1.1 eV (530%) too low, the measured ones lay between our lowest and typical ones, and one of three orders was wrong. In small molecules all four functionals put such tops about 0.2 eV (15%) under CCSD(T)'s, so their agreement doesn't bound the error. A typical value is also unsure by about 0.2 eV (11 to 27%), from the choice of bonds. In films with a metal, a harder search moved values by up to 0.4 eV (about half their size), and a large molecule's typical ones by far more."], "members": [{"member": "Si–CH₃", "note": "With the gas taken from the path's start, the film relaxes to a form 0.13 eV over its first, so energies over the bare film may be too high by as much, and the barrier off by as much.", "r²SCAN+rVV10": 1.94, "r²SCAN": 1.95, "rev-vdW-DF2": 1.83, "PBE0-D3(BJ)": 2.0}, {"member": "Si–O", "r²SCAN+rVV10": 1.35, "r²SCAN": 1.41, "rev-vdW-DF2": 1.32, "PBE0-D3(BJ)": 1.43}], "agreement": {"margin": 0.1, "all methods": {"on_each_member's_sign": {"agree": 2, "disagree": 0}, "on_each_pair's_order": {"agree": 1, "disagree": 0}}, "r²SCAN against r²SCAN+rVV10": {"on_each_member's_sign": {"agree": 2, "disagree": 0}, "on_each_pair's_order": {"agree": 1, "disagree": 0}, "mean_difference": 0.035, "mean_absolute_difference_as_percent_of_the_mean_size": 2.1, "mean_absolute_difference_in_changes_between_members_as_percent_of_their_mean_size": 8.5}, "rev-vdW-DF2 against r²SCAN+rVV10": {"on_each_member's_sign": {"agree": 2, "disagree": 0}, "on_each_pair's_order": {"agree": 1, "disagree": 0}, "mean_difference": -0.07, "mean_absolute_difference_as_percent_of_the_mean_size": 4.3, "mean_absolute_difference_in_changes_between_members_as_percent_of_their_mean_size": 13.6}, "PBE0-D3(BJ) against r²SCAN+rVV10": {"on_each_member's_sign": {"agree": 2, "disagree": 0}, "on_each_pair's_order": {"agree": 1, "disagree": 0}, "mean_difference": 0.07, "mean_absolute_difference_as_percent_of_the_mean_size": 4.3, "mean_absolute_difference_in_changes_between_members_as_percent_of_their_mean_size": 3.4}}}, {"quantity": "the lowest energy of reaction, in eV", "methods_and_checks": ["Plane-wave PAW DFT in VASP 6.6.1, at Γ, in periodic amorphous cells with no surface, which a learned potential quenched or annealed and DFT relaxed. The learned potential PET-MAD searched the bonds, and r²SCAN+rVV10 repeated a few. The other methods are single points at its structures. A molecule H–Y splits across a bond M–X, to give M–Y and X–H. It reacts, with no second one to help it, and energies have no zero-point term. A top is a path's highest saddle, and its barrier counts from the lowest minimum found before it, inside the film. A lowest value is among the few bonds that DFT repeated, and a typical one is a mean over about three near the potential's median. Energies over the free gas include the strain of making room in a cell of fixed volume, which a surface would spare, and which can outweigh the bonds' own energies in a dense film or for a large molecule. At a metal, Y usually ends among several cations, of which M is only one and needn't be the nearest, so a film's different bonds can give much the same products. In a silicate X may have no second Si, so that the reaction there cuts no bridge between two Si. These reactions missed our thin check against measurements: the lowest energies of reaction were about 1.1 eV (530%) too low, the measured ones lay between our lowest and typical ones, and one of three orders was wrong. In small molecules all four functionals put such tops about 0.2 eV (15%) under CCSD(T)'s, so their agreement doesn't bound the error. A typical value is also unsure by about 0.2 eV (11 to 27%), from the choice of bonds. In films with a metal, a harder search moved values by up to 0.4 eV (about half their size), and a large molecule's typical ones by far more."], "members": [{"member": "Si–CH₃", "r²SCAN+rVV10": -1.29, "r²SCAN": -1.36, "rev-vdW-DF2": -1.17, "PBE0-D3(BJ)": -1.17}, {"member": "Si–O", "r²SCAN+rVV10": -0.37, "r²SCAN": -0.33, "rev-vdW-DF2": -0.37, "PBE0-D3(BJ)": -0.33}], "agreement": {"margin": 0.1, "all methods": {"on_each_member's_sign": {"agree": 2, "disagree": 0}, "on_each_pair's_order": {"agree": 1, "disagree": 0}}, "r²SCAN against r²SCAN+rVV10": {"on_each_member's_sign": {"agree": 2, "disagree": 0}, "on_each_pair's_order": {"agree": 1, "disagree": 0}, "mean_difference": -0.015, "mean_absolute_difference_as_percent_of_the_mean_size": 6.6, "mean_absolute_difference_in_changes_between_members_as_percent_of_their_mean_size": 12.0}, "rev-vdW-DF2 against r²SCAN+rVV10": {"on_each_member's_sign": {"agree": 2, "disagree": 0}, "on_each_pair's_order": {"agree": 1, "disagree": 0}, "mean_difference": 0.06, "mean_absolute_difference_as_percent_of_the_mean_size": 7.2, "mean_absolute_difference_in_changes_between_members_as_percent_of_their_mean_size": 13.0}, "PBE0-D3(BJ) against r²SCAN+rVV10": {"on_each_member's_sign": {"agree": 2, "disagree": 0}, "on_each_pair's_order": {"agree": 1, "disagree": 0}, "mean_difference": 0.08, "mean_absolute_difference_as_percent_of_the_mean_size": 9.6, "mean_absolute_difference_in_changes_between_members_as_percent_of_their_mean_size": 8.7}}}, {"quantity": "a typical top over the free gas, in eV", "methods_and_checks": ["Plane-wave PAW DFT in VASP 6.6.1, at Γ, in periodic amorphous cells with no surface, which a learned potential quenched or annealed and DFT relaxed. The learned potential PET-MAD searched the bonds, and r²SCAN+rVV10 repeated a few. The other methods are single points at its structures. A molecule H–Y splits across a bond M–X, to give M–Y and X–H. It reacts, with no second one to help it, and energies have no zero-point term. A top is a path's highest saddle, and its barrier counts from the lowest minimum found before it, inside the film. A lowest value is among the few bonds that DFT repeated, and a typical one is a mean over about three near the potential's median. Energies over the free gas include the strain of making room in a cell of fixed volume, which a surface would spare, and which can outweigh the bonds' own energies in a dense film or for a large molecule. At a metal, Y usually ends among several cations, of which M is only one and needn't be the nearest, so a film's different bonds can give much the same products. In a silicate X may have no second Si, so that the reaction there cuts no bridge between two Si. These reactions missed our thin check against measurements: the lowest energies of reaction were about 1.1 eV (530%) too low, the measured ones lay between our lowest and typical ones, and one of three orders was wrong. In small molecules all four functionals put such tops about 0.2 eV (15%) under CCSD(T)'s, so their agreement doesn't bound the error. A typical value is also unsure by about 0.2 eV (11 to 27%), from the choice of bonds. In films with a metal, a harder search moved values by up to 0.4 eV (about half their size), and a large molecule's typical ones by far more."], "members": [{"member": "Si–CH₃", "note": "It's over 3 bonds.", "r²SCAN+rVV10": 1.82, "r²SCAN": 1.96, "rev-vdW-DF2": 1.82, "PBE0-D3(BJ)": 1.97}, {"member": "Si–O", "note": "It's over 3 bonds.", "r²SCAN+rVV10": 1.33, "r²SCAN": 1.51, "rev-vdW-DF2": 1.33, "PBE0-D3(BJ)": 1.46}], "agreement": {"margin": 0.1, "all methods": {"on_each_member's_sign": {"agree": 2, "disagree": 0}, "on_each_pair's_order": {"agree": 1, "disagree": 0}}, "r²SCAN against r²SCAN+rVV10": {"on_each_member's_sign": {"agree": 2, "disagree": 0}, "on_each_pair's_order": {"agree": 1, "disagree": 0}, "mean_difference": 0.16, "mean_absolute_difference_as_percent_of_the_mean_size": 10.2, "mean_absolute_difference_in_changes_between_members_as_percent_of_their_mean_size": 8.2}, "rev-vdW-DF2 against r²SCAN+rVV10": {"on_each_member's_sign": {"agree": 2, "disagree": 0}, "on_each_pair's_order": {"agree": 1, "disagree": 0}, "mean_difference": 0.0, "mean_absolute_difference_as_percent_of_the_mean_size": 0.0, "mean_absolute_difference_in_changes_between_members_as_percent_of_their_mean_size": 0.0}, "PBE0-D3(BJ) against r²SCAN+rVV10": {"on_each_member's_sign": {"agree": 2, "disagree": 0}, "on_each_pair's_order": {"agree": 1, "disagree": 0}, "mean_difference": 0.14, "mean_absolute_difference_as_percent_of_the_mean_size": 8.9, "mean_absolute_difference_in_changes_between_members_as_percent_of_their_mean_size": 4.1}}}, {"quantity": "a typical barrier, in eV", "methods_and_checks": ["Plane-wave PAW DFT in VASP 6.6.1, at Γ, in periodic amorphous cells with no surface, which a learned potential quenched or annealed and DFT relaxed. The learned potential PET-MAD searched the bonds, and r²SCAN+rVV10 repeated a few. The other methods are single points at its structures. A molecule H–Y splits across a bond M–X, to give M–Y and X–H. It reacts, with no second one to help it, and energies have no zero-point term. A top is a path's highest saddle, and its barrier counts from the lowest minimum found before it, inside the film. A lowest value is among the few bonds that DFT repeated, and a typical one is a mean over about three near the potential's median. Energies over the free gas include the strain of making room in a cell of fixed volume, which a surface would spare, and which can outweigh the bonds' own energies in a dense film or for a large molecule. At a metal, Y usually ends among several cations, of which M is only one and needn't be the nearest, so a film's different bonds can give much the same products. In a silicate X may have no second Si, so that the reaction there cuts no bridge between two Si. These reactions missed our thin check against measurements: the lowest energies of reaction were about 1.1 eV (530%) too low, the measured ones lay between our lowest and typical ones, and one of three orders was wrong. In small molecules all four functionals put such tops about 0.2 eV (15%) under CCSD(T)'s, so their agreement doesn't bound the error. A typical value is also unsure by about 0.2 eV (11 to 27%), from the choice of bonds. In films with a metal, a harder search moved values by up to 0.4 eV (about half their size), and a large molecule's typical ones by far more."], "members": [{"member": "Si–CH₃", "note": "It's over 3 bonds.", "r²SCAN+rVV10": 2.22, "r²SCAN": 2.21, "rev-vdW-DF2": 2.14, "PBE0-D3(BJ)": 2.29}, {"member": "Si–O", "note": "It's over 3 bonds.", "r²SCAN+rVV10": 1.71, "r²SCAN": 1.76, "rev-vdW-DF2": 1.65, "PBE0-D3(BJ)": 1.79}], "agreement": {"margin": 0.1, "all methods": {"on_each_member's_sign": {"agree": 2, "disagree": 0}, "on_each_pair's_order": {"agree": 1, "disagree": 0}}, "r²SCAN against r²SCAN+rVV10": {"on_each_member's_sign": {"agree": 2, "disagree": 0}, "on_each_pair's_order": {"agree": 1, "disagree": 0}, "mean_difference": 0.02, "mean_absolute_difference_as_percent_of_the_mean_size": 1.5, "mean_absolute_difference_in_changes_between_members_as_percent_of_their_mean_size": 11.8}, "rev-vdW-DF2 against r²SCAN+rVV10": {"on_each_member's_sign": {"agree": 2, "disagree": 0}, "on_each_pair's_order": {"agree": 1, "disagree": 0}, "mean_difference": -0.07, "mean_absolute_difference_as_percent_of_the_mean_size": 3.6, "mean_absolute_difference_in_changes_between_members_as_percent_of_their_mean_size": 3.9}, "PBE0-D3(BJ) against r²SCAN+rVV10": {"on_each_member's_sign": {"agree": 2, "disagree": 0}, "on_each_pair's_order": {"agree": 1, "disagree": 0}, "mean_difference": 0.075, "mean_absolute_difference_as_percent_of_the_mean_size": 3.8, "mean_absolute_difference_in_changes_between_members_as_percent_of_their_mean_size": 2.0}}}, {"quantity": "a typical energy of reaction, in eV", "methods_and_checks": ["Plane-wave PAW DFT in VASP 6.6.1, at Γ, in periodic amorphous cells with no surface, which a learned potential quenched or annealed and DFT relaxed. The learned potential PET-MAD searched the bonds, and r²SCAN+rVV10 repeated a few. The other methods are single points at its structures. A molecule H–Y splits across a bond M–X, to give M–Y and X–H. It reacts, with no second one to help it, and energies have no zero-point term. A top is a path's highest saddle, and its barrier counts from the lowest minimum found before it, inside the film. A lowest value is among the few bonds that DFT repeated, and a typical one is a mean over about three near the potential's median. Energies over the free gas include the strain of making room in a cell of fixed volume, which a surface would spare, and which can outweigh the bonds' own energies in a dense film or for a large molecule. At a metal, Y usually ends among several cations, of which M is only one and needn't be the nearest, so a film's different bonds can give much the same products. In a silicate X may have no second Si, so that the reaction there cuts no bridge between two Si. These reactions missed our thin check against measurements: the lowest energies of reaction were about 1.1 eV (530%) too low, the measured ones lay between our lowest and typical ones, and one of three orders was wrong. In small molecules all four functionals put such tops about 0.2 eV (15%) under CCSD(T)'s, so their agreement doesn't bound the error. A typical value is also unsure by about 0.2 eV (11 to 27%), from the choice of bonds. In films with a metal, a harder search moved values by up to 0.4 eV (about half their size), and a large molecule's typical ones by far more."], "members": [{"member": "Si–CH₃", "note": "It's over 3 bonds.", "r²SCAN+rVV10": -1.16, "r²SCAN": -1.21, "rev-vdW-DF2": -1.04, "PBE0-D3(BJ)": -1.03}, {"member": "Si–O", "note": "It's over 3 bonds.", "r²SCAN+rVV10": -0.01, "r²SCAN": 0.12, "rev-vdW-DF2": 0.05, "PBE0-D3(BJ)": 0.07}], "agreement": {"margin": 0.1, "all methods": {"on_each_member's_sign": {"agree": 1, "disagree": 0, "too_close_to_tell": 1}, "on_each_pair's_order": {"agree": 1, "disagree": 0}}, "r²SCAN against r²SCAN+rVV10": {"on_each_member's_sign": {"agree": 1, "disagree": 0, "too_close_to_tell": 1}, "on_each_pair's_order": {"agree": 1, "disagree": 0}, "mean_difference": 0.04, "mean_absolute_difference_as_percent_of_the_mean_size": 15.4, "mean_absolute_difference_in_changes_between_members_as_percent_of_their_mean_size": 15.7}, "rev-vdW-DF2 against r²SCAN+rVV10": {"on_each_member's_sign": {"agree": 1, "disagree": 0, "too_close_to_tell": 1}, "on_each_pair's_order": {"agree": 1, "disagree": 0}, "mean_difference": 0.09, "mean_absolute_difference_as_percent_of_the_mean_size": 15.4, "mean_absolute_difference_in_changes_between_members_as_percent_of_their_mean_size": 5.2}, "PBE0-D3(BJ) against r²SCAN+rVV10": {"on_each_member's_sign": {"agree": 1, "disagree": 0, "too_close_to_tell": 1}, "on_each_pair's_order": {"agree": 1, "disagree": 0}, "mean_difference": 0.105, "mean_absolute_difference_as_percent_of_the_mean_size": 17.9, "mean_absolute_difference_in_changes_between_members_as_percent_of_their_mean_size": 4.3}}}]}